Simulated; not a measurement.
{"formula": "ZrRhSb", "space_group": "F-43m", "property": "piezoelectric response", "method": {"name": "r²SCAN, from the Berry phases and stresses of strained cells, the Born charges and the vibrations at Γ, at 0 K", "program": "dft", "known_error": "In our tests of r²SCAN on three crystals like wurtzite, d₃₃ was 2 to 20% from the measured one, and a soft crystal's coefficients, or those whose electrons' and atoms' parts largely cancel, can be much further off."}, "notes": ["The coefficients are the independent ones of one domain, in Voigt's notation, with x along a and y in the plane of a and b. e is for a held strain, and d for a free crystal. Both change sign in the inverted crystal.", "The values leave out spin–orbit coupling.", "The remaining notes are on the crystal's structure and ground state.", "The gap in r²SCAN is typically 20 to 30% too narrow, by our tests."], "structure": {"cell": {"a": 6.296}, "sites": [["Zr", "4a", 0, 0, 0], ["Rh", "4c", 0.25, 0.25, 0.25], ["Sb", "4b", 0.5, 0.5, 0.5]], "relaxed_in": "r²SCAN", "starting_structure": "a calculated one from the Materials Project"}, "values": {"largest_longitudinal_e_C_per_m2": 0.37, "largest_longitudinal_d_pC_per_N": 2.6, "largest_shear_d_pC_per_N": 4.4, "size_of_hydrostatic_d_pC_per_N": 0.0, "largest_longitudinal_g_mV_m_per_N": 13.3, "largest_thickness_coupling_k2_percent": 0.3, "largest_shear_thickness_coupling_k2_percent": 0.7, "largest_clamped_film_e31f_C_per_m2": 0.36, "largest_harvesting_figure_GPa": 0.68, "e_C_per_m2": {"e14": -0.32}, "d_pC_per_N": {"d14": -4.4}, "elastic_constants_GPa": {"C11": 238, "C12": 105, "C44": 71.2}}, "ground_state": {"method": "r²SCAN", "program": "dft", "energy_above_hull_meV_per_atom": 0, "magnetic_order": "none"}, "notes_on_the_results": {"notes": ["The longitudinal e is largest in size along [111], at −0.37 C/m². Of that, −0.15 comes from the electrons with the atoms held, and −0.22 from the atoms' shifts, to which the vibration at 184 cm⁻¹ (61% Sb, 21% Zr and 18% Rh, by kinetic energy) gives −0.33.", "A plate's most nearly longitudinal thickness vibration has a coupling k² of up to 0.3%, with the plate's normal along [111]. Along it, the static permittivity with the cell held is 21.7, and the stiffness against stretching is 244 GPa. A shear thickness vibration's k² is up to 0.7%, with the normal along [110]. Its motion is along (x, y, z) = (0.00, 0.00, 1.00), with an e of 0.32 C/m² in size and a stiffness at zero field of 71.2 GPa. The static permittivity along that normal is 21.7.", "In a film that its substrate holds in the plane, the transverse coefficient e₃₁,f, which is the charge on its faces for a stretch in the plane, is up to 0.36 C/m² in size, with the film's normal along (x, y, z) = (0.46, 0.46, 0.76). With that normal, e₃₁,f is +0.36 C/m² for a stretch along (x, y, z) = (0.71, −0.71, 0.00), against +0.19 for one across that. Of the +0.36, +0.15 comes from the electrons with the atoms held, and +0.21 from the atoms' shifts, to which the vibration at 184 cm⁻¹ (61% Sb, 21% Zr and 18% Rh, by kinetic energy) gives +0.32. The harvesting figure e₃₁,f²/ε is up to 0.68 GPa, with the normal along (x, y, z) = (0.46, 0.46, 0.76), where the film's relative permittivity is 21.7.", "In size, the largest longitudinal d is 2.6 pC/N, along [111]. The largest voltage coefficient g of a plate with electrodes on its faces, which is d over the free crystal's permittivity, both along its normal, is 13.3 mV m/N, along [111]. The largest shear coefficient of any cut is 4.4 pC/N in size, with the field along [001], and the shear in the plane normal to the field. The crystal isn't polar, so an equal pressure on all sides gives no polarisation."]}, "run_times": {"this_property": ["r²SCAN DFPT Γ-point phonons, permittivity and Born charges with their ground state (3 atoms, 6×6×6 k-mesh, further k-points of its own for the field's response): 19 s on 4 vCPUs (AMD EPYC).", "r²SCAN single point with Berry-phase polarisation, 3 runs (3 atoms, 6×6×6 k-mesh): 6 to 8 s each on 4 vCPUs (AMD EPYC), summing to 20 s.", "Together these used 2.6 vCPU-minutes."]}}